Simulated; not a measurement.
{"material": "amorphous SiO₂/largely crystalline HfO₂ with an oxide layer of 75% Ge and 25% Zr", "family": "dipole layers between amorphous silica and largely crystalline hafnia", "design": {"dopant": "Zr", "codopant": "Ge", "share": 75}, "added_cations_1e14_per_cm2": {"Ge": 5.44, "Zr": 1.81}, "method": "Learned potentials made this structure. NEP89 quenched the two films, and PET-MAD relaxed them, and then, with every mass set to 25 u, melted the middle of the stack at 5000 K, held it at 3200 K for 4.5 ps, cooled it to 1400 K in 9 ps and then to 100 K, and relaxed it. r²SCAN at 500 eV (PAW, Γ point, dipole correction) then relaxed it for up to 12 steps, towards 0.12 eV/Å. Atoms tagged 0 stayed where the potentials put them, and those tagged 2 moved as one body. The undoped stacks' and crystalline oxides' values were calculated beforehand in the DFT code, with the same PAW files. A threshold shift is the vacuum step of a blank, which is the same stack with a layer of HfO₂, less this stack's.", "check_against_measurements": "This method missed its check: for six elements, differences between mean shifts were 0.32 V off, where 0.25 was allowed and predicting no change gives 0.44. That supports a large change's direction, and not its size. The other quantities are unchecked. No measured shift was compared for Ge. No measured shift was compared for Zr.", "limits": "There is no silicon channel, gate metal or fixed charge, and the layer was put at the interface by hand. The potentials have no explicit long-range electrostatics. PET-MAD's energies favour large dipoles more than r²SCAN's do, so it probably exaggerates differences between layers. The slab's free faces can set its gap. The melt's height is fixed by an assumed volume for each oxide, which the added thickness mostly repeats.", "note": "This is one small glass. Its step scatters from glass to glass by 0.6 to 1.2 V, depending on the layer, so only the mean of many is a prediction. A state's shares are as the DFT code divides it among the atoms, and another division would give other shares.", "zero_of_the_shifts": "The blank only adds HfO₂ to HfO₂, which should shift nothing, yet its vacuum step lies 0.26 ± 0.05 V from that of the stack with no layer, for an unknown cause. So the zero of these shifts is unsure by about that much, and those from the blank were mostly more negative than the measured ones. This layer's mean shift is negative from the blank and positive from the stack with no layer, so the calculation doesn't show which way it moves a threshold.", "threshold_shift_of_all_cells_V": {"mean": -0.076, "standard_error": 0.07, "cells": 124, "mean_from_the_stack_with_no_layer": 0.179}, "r2SCAN": {"vacuum_step_hafnia_less_silica_eV": -1.792, "slab_gap_eV": 4.402, "highest_filled_state_shares": {"O": 0.96, "Si": 0.03, "Hf": 0.01, "Ge": 0.0, "Zr": 0.0}, "lowest_empty_state_shares": {"O": 0.47, "Si": 0.0, "Hf": 0.3, "Ge": 0.14, "Zr": 0.09}, "threshold_shift_V": 0.502, "largest_force_left_eV_per_angstrom": 0.084, "dopants": {"Ge": {"effective_coordination_number": 4.36, "oxygen_bond_angstrom": 1.786, "share_of_its_oxygens_on_Si": 0.16, "share_of_its_oxygens_on_Hf": 0.68}, "Zr": {"effective_coordination_number": 4.13, "oxygen_bond_angstrom": 2.012, "share_of_its_oxygens_on_Si": 0.1, "share_of_its_oxygens_on_Hf": 0.6}}, "Si_O_Si_bridges": 44, "oxygens_on_one_Si": 8, "O_O_bonds": 0}, "structure_from_the_learned_potentials": {"cell_angstrom": [10.5, 10.5, 29.0], "elements": "O O O Si O Si Si Si Si O O O Si O O Si O O Si O Si O O Si O Si O Si O Si O O O O O Si O O Si O Si O O O O O O Si O O O O O O O Si O Si Si Si Si O Si O O O O O Si O O O O Hf O Hf Hf O O O O O O O O O Hf Hf O O O Hf O Hf O O O O Hf O Hf O O O Hf O Hf Hf O O O O Hf Hf Hf O Hf Hf O Hf O O O Hf Hf Hf O O O Hf O Hf O O O O O O O O Hf O O O O Ge Ge O Zr Ge O Ge O O O O Zr O O O O O O O Ge O Ge O", "tags": "101001111001011111000011000010001111110101010010000100011110101101010100221221221222211121211122222122112111212212211112111122121221112121111222111111111111111111111111", "positions_angstrom": [[4.383, 5.309, 12.433], [8.64, 5.703, 7.617], [1.922, 9.709, 9.23], [5.654, 4.928, 6.807], [6.681, 10.021, 8.917], [5.396, 0.432, 8.816], [10.426, 3.054, 11.388], [3.114, 4.713, 11.675], [1.578, 4.805, 9.313], [6.353, 4.644, 8.254], [8.553, 8.902, 7.499], [3.372, 3.133, 11.44], [1.719, 0.686, 8.598], [8.128, 0.544, 12.3], [8.389, 6.213, 11.828], [9.291, 0.352, 11.204], [5.096, 1.187, 10.228], [1.075, 2.327, 12.295], [2.967, 1.622, 6.029], [2.766, 3.223, 5.718], [8.082, 9.222, 8.996], [2.188, 3.916, 8.087], [7.885, 7.952, 9.997], [2.353, 1.872, 11.404], [8.873, 7.211, 5.47], [7.969, 4.474, 8.464], [9.904, 9.843, 5.458], [2.728, 4.519, 6.672], [9.658, 1.838, 10.698], [0.227, 0.651, 5.999], [0.451, 7.987, 6.84], [4.494, 1.259, 5.536], [6.775, 4.266, 12.479], [9.102, 10.175, 9.751], [8.135, 4.347, 10.056], [3.206, 8.75, 9.05], [1.784, 1.627, 9.906], [5.966, 7.302, 11.634], [8.563, 2.838, 6.076], [3.229, 0.653, 11.981], [8.208, 5.837, 6.046], [1.774, 5.003, 12.537], [2.876, 1.287, 7.623], [5.613, 1.452, 12.992], [8.455, 3.114, 7.69], [5.592, 3.574, 5.942], [2.819, 5.347, 10.215], [9.53, 8.482, 6.286], [0.432, 0.506, 7.615], [6.58, 5.996, 5.999], [1.726, 0.815, 5.337], [3.717, 8.159, 10.484], [4.114, 5.325, 6.933], [0.811, 6.047, 8.626], [7.326, 1.817, 5.661], [7.559, 7.554, 11.538], [5.396, 9.702, 11.875], [4.854, 0.734, 11.773], [4.655, 8.252, 11.81], [1.43, 6.865, 7.374], [5.627, 4.957, 13.419], [1.761, 5.754, 6.223], [8.11, 4.647, 11.659], [0.528, 4.002, 10.218], [8.563, 4.352, 5.39], [6.118, 6.301, 14.165], [5.712, 1.647, 7.774], [4.323, 9.758, 8.432], [5.797, 2.002, 6.204], [8.121, 8.507, 12.764], [2.737, 7.598, 8.004], [9.898, 2.016, 5.695], [8.18, 3.044, 21.85], [9.654, 10.044, 23.234], [9.719, 10.072, 17.405], [9.656, 3.044, 23.234], [1.816, 8.293, 22.131], [9.602, 4.697, 19.674], [0.45, 4.792, 23.602], [2.93, 6.543, 21.847], [9.5, 3.094, 17.551], [5.651, 6.545, 21.653], [8.509, 1.295, 23.663], [3.257, 4.794, 23.661], [8.178, 6.547, 21.85], [2.676, 5.148, 15.186], [2.81, 1.477, 17.878], [0.803, 10.046, 15.842], [0.449, 8.294, 23.605], [2.095, 6.271, 18.267], [5.65, 10.044, 21.653], [5.718, 9.973, 19.457], [4.329, 5.119, 19.838], [5.653, 6.646, 19.577], [0.403, 3.043, 21.646], [5.698, 1.293, 23.61], [2.932, 3.044, 21.846], [8.509, 8.296, 23.663], [4.404, 3.042, 23.237], [0.914, 1.519, 16.319], [7.067, 1.295, 22.138], [3.256, 1.294, 23.66], [1.57, 1.35, 19.83], [8.316, 8.043, 16.131], [7.068, 4.795, 22.136], [6.78, 8.275, 20.085], [8.147, 4.76, 18.095], [0.283, 10.108, 19.4], [0.4, 10.042, 21.647], [6.891, 4.802, 19.955], [0.401, 6.544, 21.648], [8.51, 4.796, 23.662], [6.948, 6.66, 15.921], [7.065, 8.295, 22.14], [1.819, 4.792, 22.131], [6.435, 1.334, 20.063], [2.75, 8.175, 17.919], [0.142, 2.966, 19.553], [9.517, 1.251, 19.409], [4.4, 10.043, 23.237], [4.395, 8.149, 19.062], [6.989, 10.176, 17.996], [1.599, 8.295, 19.91], [5.645, 3.155, 19.554], [1.818, 1.294, 22.13], [9.654, 6.544, 23.234], [9.719, 8.302, 19.177], [5.698, 4.793, 23.607], [4.255, 0.303, 18.402], [4.401, 6.542, 23.237], [5.653, 3.043, 21.652], [6.958, 0.314, 13.908], [7.956, 5.076, 16.109], [0.748, 8.107, 16.639], [3.256, 8.294, 23.659], [9.657, 6.295, 17.822], [0.449, 1.295, 23.602], [6.676, 6.338, 17.897], [1.641, 4.652, 20.031], [5.642, 9.514, 14.73], [0.374, 6.44, 19.497], [2.928, 10.044, 21.847], [8.178, 10.045, 21.85], [5.697, 8.294, 23.612], [3.474, 2.391, 16.223], [9.554, 8.104, 17.358], [3.01, 4.665, 18.719], [1.793, 10.064, 17.893], [1.08, 5.65, 14.201], [0.391, 3.171, 16.46], [4.238, 4.817, 17.33], [9.86, 8.809, 13.162], [3.706, 2.899, 19.02], [9.405, 3.908, 12.305], [5.165, 3.935, 14.608], [3.796, 8.055, 13.188], [8.105, 1.136, 17.477], [3.863, 7.943, 16.248], [7.715, 1.137, 15.541], [1.504, 3.483, 17.873], [2.571, 9.894, 14.973], [9.856, 9.879, 14.532], [10.436, 9.858, 11.874], [0.102, 4.169, 15.124], [4.006, 8.895, 14.759], [6.99, 2.975, 18.041], [3.891, 4.023, 15.798], [0.238, 7.38, 13.6]]}, "structure_after_r2SCAN": {"cell_angstrom": [10.5, 10.5, 29.0], "elements": "O O O Si O Si Si Si Si O O O Si O O Si O O Si O Si O O Si O Si O Si O Si O O O O O Si O O Si O Si O O O O O O Si O O O O O O O Si O Si Si Si Si O Si O O O O O Si O O O O Hf O Hf Hf O O O O O O O O O Hf Hf O O O Hf O Hf O O O O Hf O Hf O O O Hf O Hf Hf O O O O Hf Hf Hf O Hf Hf O Hf O O O Hf Hf Hf O O O Hf O Hf O O O O O O O O Hf O O O O Ge Ge O Zr Ge O Ge O O O O Zr O O O O O O O Ge O Ge O", "tags": "101001111001011111000011000010001111110101010010000100011110101101010100221221221222211121211122222122112111212212211112111122121221112121111222111111111111111111111111", "positions_angstrom": [[4.431, 5.341, 12.33], [8.64, 5.703, 7.617], [1.939, 9.715, 9.232], [5.654, 4.928, 6.807], [6.681, 10.021, 8.917], [5.395, 0.427, 8.796], [10.462, 3.079, 11.381], [3.155, 4.734, 11.605], [1.605, 4.823, 9.299], [6.353, 4.644, 8.254], [8.553, 8.902, 7.499], [3.379, 3.144, 11.426], [1.719, 0.686, 8.598], [8.153, 0.582, 12.181], [8.442, 6.238, 11.85], [9.322, 0.417, 11.093], [5.071, 1.182, 10.202], [1.09, 2.33, 12.295], [2.967, 1.622, 6.029], [2.766, 3.223, 5.718], [8.082, 9.222, 8.996], [2.188, 3.916, 8.087], [7.98, 7.959, 9.997], [2.37, 1.878, 11.4], [8.873, 7.211, 5.47], [7.969, 4.474, 8.464], [9.904, 9.843, 5.458], [2.728, 4.519, 6.672], [9.694, 1.907, 10.626], [0.227, 0.651, 5.999], [0.451, 7.987, 6.84], [4.494, 1.259, 5.536], [6.812, 4.282, 12.395], [9.095, 10.248, 9.656], [8.192, 4.384, 10.042], [3.217, 8.757, 9.02], [1.793, 1.624, 9.91], [6.017, 7.324, 11.544], [8.563, 2.838, 6.076], [3.248, 0.668, 11.993], [8.208, 5.837, 6.046], [1.821, 5.066, 12.462], [2.876, 1.287, 7.623], [5.653, 1.446, 12.956], [8.455, 3.114, 7.69], [5.592, 3.574, 5.942], [2.881, 5.36, 10.146], [9.53, 8.482, 6.286], [0.432, 0.506, 7.615], [6.58, 5.996, 5.999], [1.726, 0.815, 5.337], [3.747, 8.159, 10.439], [4.114, 5.325, 6.933], [0.811, 6.047, 8.626], [7.326, 1.817, 5.661], [7.609, 7.568, 11.523], [5.422, 9.709, 11.835], [4.865, 0.736, 11.749], [4.699, 8.252, 11.742], [1.43, 6.865, 7.374], [5.679, 5.004, 13.308], [1.761, 5.754, 6.223], [8.17, 4.674, 11.636], [0.584, 4.04, 10.246], [8.563, 4.352, 5.39], [6.143, 6.375, 14.009], [5.712, 1.647, 7.774], [4.329, 9.757, 8.388], [5.797, 2.002, 6.204], [8.152, 8.561, 12.728], [2.737, 7.598, 8.004], [9.898, 2.016, 5.695], [8.216, 3.164, 21.618], [9.69, 10.163, 23.003], [9.794, 10.19, 17.201], [9.692, 3.163, 23.003], [1.853, 8.413, 21.9], [9.64, 4.819, 19.442], [0.486, 4.911, 23.371], [2.966, 6.663, 21.615], [9.55, 3.211, 17.33], [5.687, 6.665, 21.422], [8.545, 1.414, 23.432], [3.294, 4.913, 23.43], [8.214, 6.666, 21.619], [2.784, 5.269, 15.066], [2.87, 1.58, 17.691], [0.875, 10.181, 15.66], [0.485, 8.414, 23.374], [2.166, 6.386, 18.084], [5.686, 10.163, 21.422], [5.781, 10.082, 19.228], [4.37, 5.229, 19.668], [5.689, 6.763, 19.351], [0.44, 3.162, 21.415], [5.734, 1.413, 23.378], [2.968, 3.163, 21.615], [8.546, 8.415, 23.432], [4.44, 3.162, 23.005], [0.991, 1.643, 16.128], [7.103, 1.414, 21.907], [3.293, 1.414, 23.428], [1.602, 1.472, 19.607], [8.417, 8.177, 15.883], [7.105, 4.914, 21.905], [6.831, 8.377, 19.859], [8.189, 4.893, 17.843], [0.321, 10.226, 19.179], [0.437, 10.162, 21.416], [6.932, 4.925, 19.718], [0.438, 6.664, 21.416], [8.546, 4.916, 23.431], [6.995, 6.844, 15.717], [7.101, 8.415, 21.908], [1.855, 4.912, 21.9], [6.51, 1.454, 19.813], [2.8, 8.293, 17.729], [0.176, 3.093, 19.332], [9.556, 1.374, 19.192], [4.437, 10.163, 23.006], [4.438, 8.274, 18.877], [7.059, 10.245, 17.778], [1.633, 8.412, 19.692], [5.689, 3.286, 19.323], [1.854, 1.414, 21.899], [9.69, 6.664, 23.003], [9.766, 8.406, 18.954], [5.735, 4.913, 23.376], [4.327, 0.408, 18.167], [4.438, 6.662, 23.006], [5.689, 3.162, 21.421], [7.036, 0.313, 13.807], [7.998, 5.246, 15.878], [0.832, 8.22, 16.435], [3.292, 8.413, 23.428], [9.734, 6.407, 17.58], [0.485, 1.414, 23.371], [6.738, 6.484, 17.676], [1.676, 4.763, 19.819], [5.751, 9.472, 14.658], [0.416, 6.555, 19.268], [2.965, 10.164, 21.616], [8.214, 10.164, 21.619], [5.733, 8.413, 23.381], [3.524, 2.49, 16.04], [9.633, 8.218, 17.129], [3.059, 4.772, 18.54], [1.848, 10.179, 17.705], [1.184, 5.802, 14.103], [0.456, 3.289, 16.262], [4.327, 4.891, 17.194], [9.908, 8.903, 13.037], [3.742, 2.995, 18.849], [9.436, 3.915, 12.301], [5.254, 3.984, 14.499], [3.837, 8.053, 13.115], [8.132, 1.266, 17.322], [3.963, 7.947, 16.121], [7.769, 1.228, 15.39], [1.556, 3.618, 17.669], [2.686, 9.951, 14.886], [9.916, 10.013, 14.37], [10.474, 9.919, 11.732], [0.17, 4.315, 14.951], [4.09, 8.915, 14.655], [7.033, 3.107, 17.804], [3.971, 4.117, 15.656], [0.319, 7.506, 13.456]]}, "run_times": ["melt and quench of 2 cells with the learned potential PET-MAD, 64 runs (168 atoms): 2,061 to 5,232 s each on 4 vCPUs (AMD EPYC, Intel Xeon).", "r²SCAN relaxation, 128 runs (168 atoms): 105 to 713 s each on 16 vCPUs (AMD EPYC, Intel Xeon).", "HSE06 single point, 3 runs (168 atoms): 410 to 518 s each on 16 vCPUs (AMD EPYC)."]}